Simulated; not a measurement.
{"formula": "ZnAs", "space_group": "Pbca", "property": "the gap and the moments in a hybrid functional", "method": {"name": "a hybrid functional, starting from the crystal as relaxed in r²SCAN", "program": "dft", "settings": {"hybrid": "r2SCAN0"}, "run_in": "r²SCAN0", "as_run": ["The DFT code calculated the crystal as relaxed in r²SCAN, with no atom moved, in r²SCAN0, which has 25% exact exchange at every range, with the rest of exchange and correlation from r²SCAN."], "in_general": "Bands and any moments are made self-consistent in the hybrid from the ground state's magnetic order, with atoms held and without spin–orbit coupling. The less a crystal screens, the more exact exchange it needs. In our tests against 125 nonmagnetic solids' measured gaps, HSE06 was mostly nearer where PBE0 gave under 5 eV, which averaged 0.5 too wide. PBE0 was nearer above. Beyond 6.5 eV both fell short. The DFT code gives the levels and the moments, and our own scripts find the band edges among them."}, "notes": ["The DFT code calculated the crystal as relaxed in r²SCAN, with no atom moved, in r²SCAN0, which has 25% exact exchange at every range, with the rest of exchange and correlation from r²SCAN."], "values": {"band_gap_by_r²SCAN0_in_eV": 1.72}, "structure": {"cell": {"a": 5.676, "b": 7.24, "c": 7.563}, "sites": [["Zn", "8c", 0.0361, 0.1149, 0.1333], ["As", "8c", 0.1367, 0.5738, 0.8991]], "relaxed_in": "r²SCAN", "starting_structure": "a measured one from the Crystallography Open Database"}, "notes_on_the_results": {"notes": ["Band gap (r²SCAN0): 1.72 eV, indirect, from a point near k = (0.45, 0, 0) to a point near k = (0.28, 0.24, 0.12). At their nearest, the two edges' k-points lie 0.30 Å⁻¹ apart. The least direct gap is 2.21 eV, at a point near k = (0.34, 0.13, 0). r²SCAN's own gap is 0.62 eV, and its least direct gap is 1.03 eV. Here k is in the reciprocal axes of the conventional cell."]}, "run_times": {"this_calculation": ["r²SCAN0 single point (16 atoms, 54 k-points): 70 s on 16 vCPUs (AMD EPYC).", "r²SCAN0 single point with band energies (16 atoms, 54 k-points, bands at 8 k-points): 56 s on 16 vCPUs (AMD EPYC).", "Together these used 34 vCPU-minutes."]}}